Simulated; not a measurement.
{"formula": "Ti4TaZn5", "space_group": "P4/mmm", "property": "a calculation that gave no result", "of": {"calculation": "magnetocrystalline anisotropy", "settings": {"functional": "r2SCAN", "self-consistent": false}}, "method": {"name": "magnetocrystalline anisotropy, for the crystal as relaxed in r²SCAN", "program": "dft"}, "notes": ["The remaining notes are on the crystal's structure and ground state.", "r²SCAN can give a metal moments that are too large, or that the real one lacks, and can choose the wrong order."], "caution": "The crystal's structure or ground state is in some doubt; see the notes after the results.", "structure": {"cell": {"a": 2.822, "c": 19.388}, "sites": [["Ti", "2g", 0, 0, 0.2011], ["Ti", "2g", 0, 0, 0.4004], ["Ta", "1a", 0, 0, 0], ["Zn", "1d", 0.5, 0.5, 0.5], ["Zn", "2h", 0.5, 0.5, 0.1019], ["Zn", "2h", 0.5, 0.5, 0.3008]], "relaxed_in": "r²SCAN", "starting_structure": "a calculated one from the Alexandria database"}, "ground_state": {"method": "r²SCAN", "program": "dft", "energy_above_hull_meV_per_atom": 28, "magnetic_order": "antiferromagnetic", "kind_of_order_is_decided_in_this_method": false}, "notes_on_the_results": {"notes": ["The anisotropy is not settled, since the spins' response to spin–orbit coupling could not be solved.", "The remaining notes are on the crystal's structure and ground state.", "The magnetic order is undecided, since the lowest states are too close to rank with confidence."]}, "run_times": {"this_calculation": ["r²SCAN single point with force-theorem magnetic anisotropy, stopped by an error (20 atoms, 169 k-points, spin-polarised): 62 s on 16 vCPUs (AMD EPYC)."]}}